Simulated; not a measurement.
{"formula": "ZrTe", "space_group": "P-6m2", "property": "surface energy and work function", "of": {"face": "(1 1 -2 0)", "termination": "ZrTe, with ZrTe at 1.90 Å beneath it as cut"}, "method": {"name": "r²SCAN on a slab", "program": "dft", "known_error": "In our r²SCAN tests, work functions were 0.2 eV too low on average and up to 0.7 (37 faces of 16 crystals), and five elements' mean surface energies within 21% of measurement; compounds' are untested."}, "notes": ["The surface stress is rough: in our test on one face of a metal, it went from 0.8 to 1.9 N/m with the mesh and the thickness.", "The cut breaks 15.7 Zr–Te (2.93 Å) bonds per nm², for the two new faces together.", "The slab is bare and stoichiometric. A learned potential (PET-OMat) chose its cut and starting positions, from which r²SCAN relaxed it. A reconstruction may have been missed, and no other thickness was tried.", "The values leave out spin–orbit coupling."], "caution": "The crystal's structure or ground state is in some doubt; see the notes after the results.", "structure": {"cell": {"a": 3.806, "c": 3.869}, "sites": [["Zr", "1a", 0, 0, 0], ["Te", "1d", "1/3", "2/3", 0.5]], "relaxed_in": "r²SCAN", "starting_structure": "a measured one from the Crystallography Open Database", "slab": {"atoms": 16, "thickness_A": 15.2, "surface_cell": {"a": 3.87, "b": 6.59, "gamma": 90.0}}}, "values": {"surface_energy_J_per_m2": 1.1, "work_function_eV": 3.65, "tensile_surface_stress_averaged_over_directions_N_per_m": -0.9, "outer_atoms_move_out_from_slab_middle_A": {"Zr": -0.56, "Te": 0.35}}, "ground_state": {"method": "r²SCAN", "program": "dft", "energy_above_hull_meV_per_atom": 0, "magnetic_order": "none"}, "notes_on_the_results": {"notes": ["Another cut of this face gives 1.2 J/m².", "The remaining notes are on the crystal's structure and ground state.", "The ground state's bands, in r²SCAN, touch or overlap only slightly, and that functional can close a real gap."]}, "run_times": {"this_property": ["The learned potential PET-OMat, first guess at the structure, which DFT may not use (2 atoms): 9 s on 4 vCPUs (AMD EPYC).", "The learned potential PET-OMat, screening and relaxations of candidate slabs, 4 runs (at most 112 atoms): from 17 s (1 face) to 67 s (12 faces) on 16 vCPUs (AMD EPYC), summing to 2.1 min.", "r²SCAN relaxation in a fixed cell, 4 runs (cell with vacuum): from 79 s (10 atoms, 100 k-points, 6 steps) to 11 min (32 atoms, 30 k-points, 8 steps) on 16 vCPUs, summing to 15 min.", "r²SCAN single point, 3 runs (cell with vacuum): from 25 s (16 atoms, 126 k-points) to 2.5 min (32 atoms, 70 k-points) on 16 vCPUs (AMD EPYC), summing to 3.6 min.", "r²SCAN single point, 5 runs: from 34 s (2 atoms, 4,410 k-points) to 61 s (4 atoms, 2,450 k-points) on 4 vCPUs (AMD EPYC), summing to 3.8 min.", "Together these used 5.9 vCPU-hours.", "These runs were for 4 cuts of its faces together."]}}